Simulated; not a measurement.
{"formula": "MgSnO3", "space_group": "R3c", "property": "point defect", "of": {"defect": "interstitial O"}, "method": {"name": "r²SCAN supercell at one k-point, searched from several starting structures in PBEsol, relaxed in VASP, given its energies by single points in our DFT code, corrected for its size, and set against HSE06's band edges", "program": "VASP 6.6.1 for the supercells' structures, with our DFT code for their energies, our DFT code for the band edges and the permittivity, and pydefect 0.10.1 for the correction", "known_error": "This sort of defect wasn't checked systematically, but donors' levels deeper than 0.1 eV were 0.4 eV from measured ones on average, and anion vacancies' 0.6 eV; formation energies were 0.5 eV off for Schottky and Frenkel pairs, nearly all in halides, and a like calculation of neutral oxygen vacancies was 0.8 eV off. All those tests but the oxygen vacancies' had VASP's energies for the supercells, and not our DFT code's. The cells weren't relaxed again in our DFT code, which would usually change the energies only slightly. A capture's relaxation and emission peak are more sensitive to that."}, "notes": ["Charges from +4 to −2 were calculated, in a supercell of 80 atoms whose images lie 10.5 Å apart. There, at one mean-value k-point, away from Γ, VASP relaxed 25 defect structures with PBEsol, and then, with r²SCAN, the best at each charge that the defect held. A relaxation stops, often at its first step in the second functional, once it is predicted to gain under 4 meV more in the first or 8 meV in the second, and that gain is counted. One that runs out of steps may have up to 50 meV left. The size correction (after Kumagai and Oba) uses a static permittivity of 9.7 to 12.4 by axis.", "O₂ is taken as no richer than at 1000 K and 1 bar, and all else is at 0 K.", "The remaining notes are on the crystal's structure and ground state.", "The gap in r²SCAN is typically 20 to 30% too narrow, by our tests."], "caution": "Some of these results are doubtful; see the notes after them.", "values": {"host_band_gap_eV": 4.14, "stable_charges": [2, 1, 0, -2], "transition_levels": [{"charges": "+2/+1", "above_valence_band_eV": 0.76, "below_conduction_band_eV": 3.38}, {"charges": "+1/0", "above_valence_band_eV": 1.34, "below_conduction_band_eV": 2.8}, {"charges": "0/-2", "above_valence_band_eV": 3.47, "below_conduction_band_eV": 0.67}], "formation_energy_with_fermi_level_at_valence_band_top_eV": {"+3": 1.97, "+2": 1.34, "+1": 2.1, "0": 3.44, "-1": 7.13, "-2": 10.38}, "formation_energy_with_fermi_level_in_mid_gap_eV": 3.44, "growth_for_these_energies": {"favours_the_defect": "most", "chemical_potentials_from_elements_at_0_K_eV": {"O": -1.1}, "in_equilibrium_with": ["the phases into which the crystal would decompose, in its place", "O₂ gas at 1000 K and 1 bar"]}, "opposite_growth": {"chemical_potentials_from_elements_at_0_K_eV": {"O": -2.8}, "in_equilibrium_with": ["the phases into which the crystal would decompose, in its place", "elemental Sn", "solid Mg₂SnO₄ from Alexandria"], "adds_to_formation_energy_eV": 1.7}, "unpaired_electrons": {"+2": 0, "+1": 1, "0": 0, "-2": 0}, "capture_of_a_carrier": {"charge_before": 1, "captures": "electron", "zero_phonon_line_eV": 2.81, "relaxation_energy_eV": null, "mean_phonon_energy_meV": null, "huang_rhys_factor": null, "classical_barrier_to_nonradiative_capture_eV": null, "emission_peak_if_radiative_eV": null, "emission_width_at_300_K_eV": null}}, "structure": {"cell": {"a": 5.238, "c": 14.04}, "sites": [["Mg", "6a", 0, 0, 0], ["Sn", "6a", 0, 0, 0.2091], ["O", "18b", 0.0355, 0.3635, 0.2741]], "relaxed_in": "r²SCAN", "starting_structure": "a calculated one from the Alexandria database"}, "ground_state": {"method": "r²SCAN", "program": "our DFT code", "energy_above_hull_meV_per_atom": 6, "magnetic_order": "none"}, "notes_on_the_results": {"notes": ["Aligned by the mean electrostatic potential, HSE06's valence-band top lies 0.81 eV below r²SCAN's, and its conduction-band bottom 0.13 eV above r²SCAN's, whose gap is 3.20 eV with the supercell's settings. These values leave out spin–orbit coupling, which hardly changes the ground state's gap. Unless it is said below, a deep level stays put while those edges move, so its depth changes by that edge's shift.", "The formation energies and levels are from single points in our DFT code with r²SCAN, at the same k-point, on the structures that VASP relaxed: the perfect cell's and the defect's at charges of +4, +3, +2, +1, 0, −1 and −2. The elements' energies are our DFT code's too, as the chemical potentials are. The structures, the spins, the orbitals that decide which states count and the relaxation that follows a capture are VASP's. So are r²SCAN's own gap and band edges above, and the energy by which the perfect crystal traps a carrier, which therefore compares only roughly with the energies here.", "The level (0/−2) takes more than one electron at once (negative U), and there the charge −1 lies 0.22 eV higher.", "At a charge of −2, it has 2 Sn at 2.05 to 2.08 Å, 2 Mg at 2.11 to 2.20 Å and 2 O at 2.36 to 2.40 Å, and one O atom has moved 1.3 Å away from it. At a charge of 0, it has 1 O at 1.53 Å, and one O atom has moved 0.8 Å away from it. At a charge of +1, with one unpaired electron and 73% of the atoms' spin on two O, it has 1 O at 1.38 Å. At a charge of +2, it has 2 O at 1.45 to 1.49 Å.", "These energies put the crystal 6 meV per atom above its competing phases of other formulas, which is within the functional's error, so it is taken as level with them, which narrows the chemical potentials' range or fixes them. From its element at 0 K, whatever else that would form, it costs 1.10 eV less.", "At a charge of +1 the defect can capture an electron from the conduction-band bottom, which frees 2.81 eV. The energy that the atoms then give to phonons is too sensitive to the small forces that were left on the initial structure, so it isn't given, and nor is what follows from it. Any error in HSE06's gap passes into these energies.", "With the Fermi level at the valence-band top, the formation energy is 4.47 eV at a charge of +4. By these runs that charge is never stable, and in a larger cell the defect may not keep it.", "At a charge of +3, where it isn't stable, the last carriers may be the band's own, which only so small a cell holds near the defect. The size correction reaches 1.8 eV, so the energy at a charge of +3 is less sure. The level (+2/+1) lies inside r²SCAN's own valence band, and would leave the gap if it moved with that edge to HSE06's. By this method, the last hole at a charge of +2 is bound hardly more deeply, if at all, than one that traps itself in the perfect crystal, which gains 0.67 eV with its self-interaction avoided. So it may belong or pass to the host, and that charge may not be stable. Each charge's spin was chosen in PBEsol, at a k-point that splits degenerate levels, so a higher one may be the true one. Only its likeliest places were calculated, so a lower one may have been missed. Only the nearest neighbours are listed, so longer bonds may be left out. HSE06 often makes so wide a gap too narrow, by a few tenths of an eV or, in the widest, by over 2 eV, so levels may lie further from one edge or both than is given, and one just inside the true gap may be missed. The edges' error also passes into the formation energies of charged states, and of those with a shallow or localised carrier."]}, "run_times": {"this_property": ["Our DFT code, r²SCAN single point, 9 runs: from 7 s (10 atoms, 108 k-points) to 47 s (80 atoms, 1 k-point) on 4 vCPUs, summing to 4.2 min.", "Our DFT code, HSE06 single point with band energies (10 atoms, 4×4×4 k-mesh, bands at 2 k-points): 19 s on 16 vCPUs (AMD EPYC).", "Our DFT code, r²SCAN single point with band energies (10 atoms, 196 k-points, bands at 4 k-points): 9 s on 4 vCPUs (AMD EPYC).", "Our DFT code, r²SCAN DFPT Γ-point phonons, permittivity and Born charges with their ground state (10 atoms, 108 k-points, further k-points of its own for the field's response): 22 s on 16 vCPUs (AMD EPYC).", "pydefect, finite-size charge corrections, 27 runs: 2 to 3 s each on 4 vCPUs, summing to 57 s.", "Its runs, timed or not, include those on the perfect crystal, and any on an element, but not those behind its hull of competing phases."]}}